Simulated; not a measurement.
{"formula": "C10H4O9Sr2", "space_group": "C2/c", "property": "Bader charges", "method": {"name": "r²SCAN+rVV10, with Bader's analysis of the density", "program": "our DFT code", "known_error": "In our tests on over 100 crystals, our DFT code's and VASP's mean charges of an element differed by 0.01 e in the median, and by about 0.3 e at most, in perchlorates, where our DFT code's match a calculation with all the electrons."}, "notes": ["Sites are numbered by element in the order of the structure's list, and are given only where an element's atoms differ by 0.05 e or more.", "A Bader charge is not an oxidation state: in a salt it's usually smaller, and in an alloy it also counts how the atoms share the space.", "Our own script averages the atoms' charges, and gives any maximum of the density on a bond between two like atoms of a non-metal or metalloid to those atoms.", "The remaining notes are on the crystal's structure and ground state.", "The gap in r²SCAN+rVV10 is typically 20 to 30% too narrow, by our tests."], "values": {"mean_charges_e": {"Sr": 1.71, "H": 0.36, "C": 0.69, "O": -1.3}, "charges_of_unlike_sites_e": {"H1": 0.62, "H2": 0.1, "C1": 0.0, "C2": -0.03, "C3": 1.76, "C4": -0.03, "C5": 1.72, "O1": -1.26, "O2": -1.31, "O3": -1.31, "O4": -1.31, "O5": -1.3}, "mean_basin_volumes_Å3": {"Sr": 16.6, "H": 3.6, "C": 7.6, "O": 15.5}}, "structure": {"cell": {"a": 8.129, "b": 17.198, "c": 7.614, "beta": 98.36}, "sites": [["Sr", "4e", 0, 0.1682, 0.25], ["Sr", "4e", 0, 0.7785, 0.25], ["H", "8f", 0.0597, 0.0229, 0.8366], ["H", "8f", 0.2245, 0.0254, 0.584], ["C", "8f", 0.0532, 0.423, 0.4778], ["C", "8f", 0.1046, 0.4378, 0.977], ["C", "8f", 0.1151, 0.3427, 0.4444], ["C", "8f", 0.1551, 0.486, 0.4558], ["C", "8f", 0.2288, 0.3778, 0.9438], ["O", "4e", 0, 0.0128, 0.25], ["O", "8f", 0.0106, 0.2878, 0.4414], ["O", "8f", 0.1288, 0.1183, 0.9625], ["O", "8f", 0.1998, 0.3318, 0.8142], ["O", "8f", 0.236, 0.1645, 0.5795]], "relaxed_in": "r²SCAN+rVV10", "starting_structure": "a measured one from the Crystallography Open Database"}, "ground_state": {"method": "r²SCAN+rVV10", "program": "our DFT code", "energy_above_hull_meV_per_atom": 137, "magnetic_order": "none"}, "run_times": {"this_property": ["Our DFT code, r²SCAN+rVV10 single point with Bader charges (50 atoms, 90 k-points): 41 s on 16 vCPUs (AMD EPYC)."]}}